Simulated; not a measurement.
{"formula": "La2Si2O7", "space_group": "P-1", "property": "point defect", "of": {"defect": "interstitial O"}, "method": {"name": "DD-RSH-CAM supercell at one k-point, with the atoms relaxed from where r²SCAN left them after a search in PBEsol, and corrected for its size, with r²SCAN's changes of energy in a larger supercell of 176 atoms", "program": "VASP 6.6.1, with our DFT code for the band gap and the permittivities, and pydefect 0.10.1 for the correction", "known_error": "This sort of defect wasn't checked systematically, but donors' levels deeper than 0.1 eV were 0.4 eV from measured ones on average, and anion vacancies' 0.2 eV; those tests had no larger supercell and no relaxation in the hybrid."}, "notes": ["Charges from +2 to −2 were calculated, in a supercell of 88 atoms whose images lie 9.6 Å apart. There, at one mean-value k-point, away from Γ, VASP relaxed 103 defect structures with PBEsol, and then, with r²SCAN, the best at each charge that the defect held. A relaxation stops, often at its first step in the second functional, once it is predicted to gain under 4 meV more in the first or 8 meV in the second, and that gain is counted. One that runs out of steps may have up to 50 meV left. The size correction (after Kumagai and Oba) uses a static permittivity of 12.8 to 15.3 by axis.", "Each charge's spin was chosen at a k-point that splits degenerate levels, and in PBEsol unless another came close there, so a higher one may be the true one. Only its likeliest places were calculated, so a lower one may have been missed. Only the nearest neighbours are listed, so longer bonds may be left out.", "The remaining notes are on the crystal's structure and ground state.", "The gap in r²SCAN is typically 20 to 30% too narrow, by our tests."], "caution": "Some of these results are doubtful; see the notes after them.", "values": {"host_band_gap_eV": 8.55, "stable_charges": [2, 1, 0, -2], "transition_levels": [{"charges": "+2/+1", "above_valence_band_eV": 1.6, "below_conduction_band_eV": 6.96}, {"charges": "+1/0", "above_valence_band_eV": 2.59, "below_conduction_band_eV": 5.96}, {"charges": "0/-2", "above_valence_band_eV": 3.78, "below_conduction_band_eV": 4.77}]}, "structure": {"cell": {"a": 6.82, "b": 6.875, "c": 12.517, "alpha": 82.84, "beta": 88.3, "gamma": 88.88}, "sites": [["La", "2i", 0.0809, 0.3337, 0.1558], ["La", "2i", 0.2377, 0.7152, 0.3517], ["La", "2i", 0.3226, 0.2631, 0.8615], ["La", "2i", 0.3692, 0.8671, 0.6394], ["Si", "2i", 0.1625, 0.8141, 0.0885], ["Si", "2i", 0.1634, 0.1942, 0.4118], ["Si", "2i", 0.2268, 0.3956, 0.6068], ["Si", "2i", 0.4302, 0.7844, 0.8962], ["O", "2i", 0.0037, 0.3266, 0.9517], ["O", "2i", 0.0182, 0.8663, 0.6546], ["O", "2i", 0.0608, 0.9817, 0.1499], ["O", "2i", 0.0766, 0.4155, 0.7086], ["O", "2i", 0.0926, 0.2832, 0.5242], ["O", "2i", 0.2937, 0.6384, 0.8385], ["O", "2i", 0.2974, 0.3521, 0.3363], ["O", "2i", 0.2995, 0.9035, 0.9827], ["O", "2i", 0.3035, 0.5971, 0.5423], ["O", "2i", 0.3085, 0.67, 0.1655], ["O", "2i", 0.3072, 0.0053, 0.447], ["O", "2i", 0.3804, 0.3151, 0.045], ["O", "2i", 0.4026, 0.2505, 0.6531], ["O", "2i", 0.4886, 0.9621, 0.8039]], "relaxed_in": "r²SCAN", "starting_structure": "a measured one from the Crystallography Open Database"}, "ground_state": {"method": "r²SCAN", "program": "our DFT code", "energy_above_hull_meV_per_atom": 0, "magnetic_order": "none"}, "notes_on_the_results": {"notes": ["VASP then relaxed the perfect cell and five of the defect's structures in DD-RSH-CAM, on the same lattice. The perfect cell's atoms moved by up to 0.10 Å, which gained 0.44 eV, and the defect's structures were given the same moves beforehand. The valence-band top is the perfect cell's highest level, moved by r²SCAN's step from its k-point to the true top. The gap of 8.55 eV is DD-RSH-CAM's by our DFT code on r²SCAN's structure, plus the 0.02 eV by which relaxing widened it at the cell's k-point. DD-RSH-CAM's share of exact exchange falls from 100% at short range to 29% at long range, which is the inverse of the crystal's electronic permittivity, and is half way between at 0.3 Å.", "With r²SCAN, VASP also relaxed the states that are stable or nearly so in a larger supercell, of 176 atoms whose images lie 13.8 Å apart, and corrected them likewise. That changed their energies by −0.15 eV at +2, −0.02 eV at +1, 0.00 eV at 0, −0.03 eV at −1 and −0.02 eV at −2. DD-RSH-CAM wasn't run in that cell, and its energies at those charges are given the same changes. A still larger cell might move a level by up to as much again, either way.", "As the Fermi level rises through the gap, the defect's charge goes from +2 to +1, then 0, then −2. (+2/+1) lies 1.60 eV above the valence-band top and 6.96 eV below the conduction-band bottom. (+1/0) lies 2.59 eV above the valence-band top and 5.96 eV below the conduction-band bottom. (0/−2) lies 3.78 eV above the valence-band top and 4.77 eV below the conduction-band bottom. It takes more than one electron at once (negative U), and there the charge −1 lies 0.47 eV higher.", "Counting from the valence-band top, the study from r²SCAN's energies, in HSE06's gap of 6.8 eV, has (+2/+1) at 0.50 eV; (+1/0) at 1.23 eV; (0/−2) at 2.49 eV. That puts (+2/+1) 6.34 eV, (+1/0) 5.61 eV and (0/−2) 4.35 eV below HSE06's conduction-band bottom.", "At a charge of −2, it has 1 Si at 1.75 Å and 3 La at 2.36 to 2.46 Å, and one O atom has moved 0.9 Å away from it. At a charge of 0, it has 1 O at 1.43 Å. At a charge of +1, with one unpaired electron and 70% of the atoms' spin on one O, it has 1 O at 1.30 Å. At a charge of +2, it has 2 O at 1.40 Å.", "The defect's own relaxation in DD-RSH-CAM gained 0.52 eV at +2, 0.15 eV at +1, 0.09 eV at 0, 0.06 eV at −1 and 0.06 eV at −2.", "The following capture's numbers are only for information, and aren't settled, since one of its two states isn't counted as stable. At a charge of 0 the defect can capture an electron from the conduction-band bottom, which frees 4.30 eV. Its luminescence isn't settled, since with the atoms held the charge of −1 didn't stay on the defect, so these numbers are only for information. The atoms then rearrange, by 17.5 amu^½ Å in mass-weighted distance, and give 4.39 eV to phonons, which is more than that, so it gives off no light. Of that relaxation, 0.24 eV is the correction for the cell's size, mostly for the ions' polarisation beyond it. The motion and its forces are only those within the cell. An atom moves by 1.5 Å or more, so that distance is too long if a like site lies nearer. By the forces that set off that motion, the phonons' mean energy is 10 meV, and so the Huang–Rhys factor is 419. The two states' parabolas cross 0.00 eV up, which is the classical barrier to capture without light. Any error in DD-RSH-CAM's gap passes into these energies. This capture is at the level (0/−1), 4.25 eV above the valence-band top and 4.30 eV below the conduction-band bottom. That isn't among the levels above, since the state at a charge of −1 misses being stable by 0.47 eV where it comes nearest. In that state, with one unpaired electron and 92% of the atoms' spin on two O, it has 1 Si at 1.80 Å, 1 O at 2.02 Å and 2 La at 2.39 Å.", "Much of the conduction-band bottom lies on La, whose 4f levels r²SCAN misplaces, so the defect's levels are less sure than usual.", "In the study in r²SCAN, the last hole at a charge of +2 is bound hardly more deeply, if at all, than one that traps itself in the perfect crystal, which gains 1.06 eV with its self-interaction avoided. So it may belong or pass to the host, and that charge may not be stable. In our tests on nine oxides of Zn, Cd or main-group metals, DD-RSH-CAM's gap was always wider than the measured one, by 0.7 eV on average. So this gap may be too wide, and levels may lie nearer one edge or both than is given."]}, "run_times": {"this_property": ["Our DFT code, r²SCAN DFPT permittivity and Born charges with their ground state (44 atoms, 16 k-points, further k-points of its own for the field's response): 4 s on one H100 GPU.", "Our DFT code, RPA@r²SCAN dielectric matrix at one q-point with its ground state (44 atoms, 2 k-points, 2,428 empty bands, 100 eV screening cutoff): 2.8 min on 16 vCPUs (AMD EPYC).", "Our DFT code, DD-RSH-CAM single point (44 atoms, 12 k-points): 10 min on 16 vCPUs (Intel Xeon).", "Our DFT code, DD-RSH-CAM's screened stand-in single point with band energies (44 atoms, 12 k-points, bands at 8 k-points): 11 min on 16 vCPUs (AMD EPYC).", "Our DFT code, r²SCAN single point (44 atoms, 16 k-points): 25 s on 4 vCPUs (Intel Xeon 6975P-C).", "Our DFT code, HSE06 single point with band energies (44 atoms, 12 k-points, bands at 8 k-points): 15 min on 16 vCPUs (AMD EPYC).", "Our DFT code, r²SCAN single point with band energies (44 atoms, 36 k-points, bands at 4 k-points): 16 s on 16 vCPUs (AMD EPYC).", "Our DFT code, r²SCAN DFPT Γ-point phonons, permittivity and Born charges with their ground state (44 atoms, 16 k-points, further k-points of its own for the field's response): 1.8 min on 16 vCPUs (AMD EPYC).", "pydefect, finite-size charge corrections, 85 runs: 1 to 4 s each on 4 vCPUs, summing to 3.2 min.", "Its runs, timed or not, include those on the perfect crystal, and the semilocal search for the defect's structures."]}}